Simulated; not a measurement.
{"formula": "C40H24CuN6O6", "space_group": "P-1", "property": "effective masses", "method": {"name": "r²SCAN+rVV10 without spin–orbit coupling or phonons, as the bare bands' conductivity masses, averaged over each edge's carriers at 300 K", "program": "The DFT code and BoltzTraP2 26.3.1"}, "notes": ["A carrier's mass is the harmonic mean over directions.", "The distance to the next band is the least at one k-point, among the states within 0.1 eV of the edge.", "A density-of-states mass is that of one band with both spins which would hold as many carriers.", "The moments are held in their order, which a real crystal may have lost at 300 K. Another order, even of nearly the same energy, can halve or double a heavy mass.", "Values are capped at 50 mₑ. A heavier mass is only rough, and the interpolation's noise can make it far too light.", "Coordinates of k are in the reciprocal axes of the conventional cell.", "The remaining notes are on the crystal's structure and ground state.", "Without a U, the gap in r²SCAN+rVV10 of a compound with moments on an open d shell can be several times too narrow.", "r²SCAN+rVV10 can choose the wrong magnetic order, or give one to a crystal that really has none."], "caution": "Some of these results are doubtful; see the notes after them.", "structure": {"cell": {"a": 8.708, "b": 9.755, "c": 11.667, "alpha": 108.64, "beta": 96.82, "gamma": 115.21}, "sites": [["N", "2i", 0.011, 0.9496, 0.8214], ["N", "2i", 0.1896, 0.2409, 0.0557], ["N", "2i", 0.3795, 0.9402, 0.0939], ["H", "2i", -0.0007, 0.2945, -0.0066], ["H", "2i", 0.01, 0.8486, 0.4736], ["H", "2i", 0.0562, 0.6047, 0.6519], ["H", "2i", 0.1067, 0.8145, 0.2505], ["H", "2i", 0.219, 0.5926, 0.049], ["H", "2i", 0.2516, 0.109, 0.2383], ["H", "2i", 0.2596, 0.4902, 0.4469], ["H", "2i", 0.2745, 0.0039, 0.8641], ["H", "2i", 0.2831, 0.9408, 0.643], ["H", "2i", 0.3971, 0.2086, 0.1235], ["H", "2i", 0.4197, 0.9079, 0.3463], ["H", "2i", 0.4639, 0.2993, 0.846], ["Cu", "1a", 0, 0, 0], ["C", "2i", 0.0037, 0.5991, 0.2934], ["C", "2i", 0.0104, 0.8765, 0.5711], ["C", "2i", 0.0489, 0.5068, 0.348], ["C", "2i", 0.1401, 0.3467, 0.0362], ["C", "2i", 0.1361, 0.1019, 0.2677], ["C", "2i", 0.1406, 0.7435, 0.2932], ["C", "2i", 0.1439, 0.1411, 0.3954], ["C", "2i", 0.1585, 0.964, 0.7892], ["C", "2i", 0.1618, 0.9287, 0.6647], ["C", "2i", 0.1759, 0.4483, 0.7552], ["C", "2i", 0.2249, 0.5596, 0.4029], ["C", "2i", 0.2617, 0.5118, 0.0697], ["C", "2i", 0.3087, 0.196, 0.4806], ["C", "2i", 0.3167, 0.7963, 0.3478], ["C", "2i", 0.3298, 0.4865, 0.7956], ["C", "2i", 0.3605, 0.2968, 0.1107], ["C", "2i", 0.3615, 0.7055, 0.404], ["C", "2i", 0.4391, 0.5719, 0.1276], ["C", "2i", 0.4597, 0.2403, 0.5362], ["C", "2i", 0.4912, 0.463, 0.1498], ["O", "2i", 0.2341, 0.9226, 0.0372], ["O", "2i", 0.4341, 0.8458, 0.0398], ["O", "2i", 0.4647, 0.0517, 0.2036]], "relaxed_in": "r²SCAN+rVV10", "starting_structure": "a measured one from the Crystallography Open Database"}, "values": {"electron_mass_mₑ": "over 50", "electron_masses_by_direction_mₑ": {"at 23° from the normal to the bc plane": 26, "at 7° from b": "over 50", "at 8° from [10−1]": "over 50"}, "electron_density_of_states_mass_mₑ": 9.1, "effective_density_of_conduction_states_at_300_K_per_cm3": 6.9e+20, "conduction_bottom_at": "zone-boundary point k = (0.5, 0, 0)", "distance_to_the_next_conduction_band_of_its_spin_eV": 0.69, "distance_to_the_conduction_bottom_of_the_other_spin_eV": 0.69, "hole_mass_mₑ": 4.2, "hole_masses_by_direction_mₑ": {"at 22° from the normal to the bc plane": 1.5, "at 12° from [011]": 23, "at 21° from [01−1]": 50}, "hole_density_of_states_mass_mₑ": 3.9, "effective_density_of_valence_states_at_300_K_per_cm3": 2e+20, "valence_top_at": "zone-boundary point k = (0.5, 0, −0.5)", "distance_to_the_next_valence_band_of_its_spin_eV": 0.0, "distance_to_the_valence_top_of_the_other_spin_eV": 0.08}, "ground_state": {"method": "r²SCAN+rVV10", "program": "dft", "energy_above_hull_meV_per_atom": 427, "magnetic_order": "ferromagnetic", "kind_of_order_is_decided_in_this_method": false}, "notes_on_the_results": {"notes": ["Electrons, whose edge lies at the zone-boundary point k = (0.5, 0, 0): 25.9 mₑ at 23° from the normal to the bc plane, 240 at 7° from b and 740 at 8° from [10−1], with a harmonic mean of 68. Their density-of-states mass, that of one band with both spins which would hold as many carriers as all their valleys do, is 9.13 mₑ. At the edge's own wavevector, the next band of its spin lies 0.77 eV higher. Among the states within 0.1 eV of the edge, that vertical distance falls to about 0.69 eV. The other spin's edge lies about 0.69 eV higher.", "The gap of these bands, 1.65 eV, is well under HSE06's, 3.00, but HSE06 can overstate the gaps of such compounds, so either may be the nearer.", "The remaining notes are on the crystal's structure and ground state.", "The magnetic order is undecided, since the lowest states are too close to rank with confidence. The spins lie 8.7 Å or more apart and hardly couple, so they would be paramagnetic at all but the lowest temperatures."], "on_the_method": {"known_error": "We have no test on magnets or on bands as narrow as its electrons' and holes', whose masses depend strongly on the functional, and whose real carriers often hop as small polarons."}}, "run_times": {"this_property": ["r²SCAN+rVV10 single point with band energies, 5 runs (77 atoms, 60 k-points, spin-polarised): from 81 s (bands at 42 k-points) to 4.5 min (bands at 268 k-points) on 16 vCPUs (AMD EPYC), summing to 17 min.", "BoltzTraP2, band interpolation and Boltzmann transport (77 atoms, 10 bands, 562 irreducible k-points): 6 s on 4 vCPUs (AMD EPYC).", "Together these used 4.5 vCPU-hours."]}}